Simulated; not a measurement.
{"series": "Binding of L, with a charge of 0, to give Ru(III) with 3 × L, at a net charge of +3", "what_changes": "the ligand L", "about": "These values are gathered from the members' own records, and the series may have further members that aren't given here. A pair of members is compared in the methods that have both. The methods disagree on it if two put it in opposite orders, each by more than any stated margin, and it's otherwise too close to tell if one is within that margin. Signs are counted likewise. A percentage is null where the mean size is within the margin. Agreement between methods doesn't show that they're right.", "quantities": [{"quantity": "log₁₀ K of binding, with 12 outer waters", "methods_and_checks": ["Single points in def2-TZVPD and SMD water, with any CCSD(T) in a local approximation (DLPNO) and near its basis limit, on B3LYP-D4's structures and vibrations of the lowest forms that a learned potential proposed, at 25 °C. Any CCSD(T) has ωB97M-V's outer waters. All methods share their arrangements, which scatter by about 6 kJ/mol a solute, so small differences between members may be chance. Against 553 binding constants that were measured, or follow from measured constants, ωB97M-V's values with 12 outer waters were 2.5 powers of ten off on average (50% of their mean size), with a mean error of +1.8. The other methods' average misses were: PBE0-D3(BJ) 3.3, r²SCAN-D4 2.9, CCSD(T) 2.5 (on 131). Between like-charged cases that differ only in the ion or the ligand, the 2741 changes were off by 67% of their measured mean size, and 92% of the 1754 of a power of ten or more had the right sign. Within one oxidation state, the 2708 changes were off by 67% of their measured mean size, and 92% of the 1736 of a power of ten or more had the right sign. The check of ωB97M-V, whose marks were 2 powers of ten, 50% and 85%, was missed."], "members": [{"member": "ammonia, as NH₃", "note": "[Ru(NH₃)₂(H₂O)₄]³⁺ + NH₃ ⇌ [Ru(NH₃)₃(H₂O)₃]³⁺ + H₂O.", "ωB97M-V": 6.1, "PBE0-D3(BJ)": 5.3, "r²SCAN-D4": 4.2}, {"member": "ethylenediamine, as C₂H₈N₂", "note": "[Ru(C₂H₈N₂)₂(H₂O)₂]³⁺ + C₂H₈N₂ ⇌ [Ru(C₂H₈N₂)₃]³⁺ + 2 H₂O. Its record lists a doubt.", "ωB97M-V": 15.2, "PBE0-D3(BJ)": 16.3, "r²SCAN-D4": 13.4}, {"member": "hydroxylamine, as NH₂OH", "note": "[Ru(NH₂OH)₂(H₂O)₄]³⁺ + NH₂OH ⇌ [Ru(NH₂OH)₃(H₂O)₃]³⁺ + H₂O.", "ωB97M-V": 5.7, "PBE0-D3(BJ)": 6.8, "r²SCAN-D4": 7.0}, {"member": "imidazole, as C₃H₄N₂", "note": "[Ru(C₃H₄N₂)₂(H₂O)₄]³⁺ + C₃H₄N₂ ⇌ [Ru(C₃H₄N₂)₃(H₂O)₃]³⁺ + H₂O.", "ωB97M-V": 7.9, "PBE0-D3(BJ)": 9.9, "r²SCAN-D4": 8.3}], "agreement": {"margin": 0.5, "all methods": {"on_each_member's_sign": {"agree": 4, "disagree": 0}, "on_each_pair's_order": {"agree": 5, "disagree": 0, "too_close_to_tell": 1}}, "PBE0-D3(BJ) against ωB97M-V": {"on_each_member's_sign": {"agree": 4, "disagree": 0}, "on_each_pair's_order": {"agree": 5, "disagree": 0, "too_close_to_tell": 1}, "mean_difference": 0.85, "mean_absolute_difference_as_percent_of_the_mean_size": 14.3, "mean_absolute_difference_in_changes_between_members_as_percent_of_their_mean_size": 27.7}, "r²SCAN-D4 against ωB97M-V": {"on_each_member's_sign": {"agree": 4, "disagree": 0}, "on_each_pair's_order": {"agree": 5, "disagree": 0, "too_close_to_tell": 1}, "mean_difference": -0.5, "mean_absolute_difference_as_percent_of_the_mean_size": 15.5, "mean_absolute_difference_in_changes_between_members_as_percent_of_their_mean_size": 38.9}}}, {"quantity": "log₁₀ K of binding, with no outer waters", "methods_and_checks": ["Single points in def2-TZVPD and SMD water, with any CCSD(T) in a local approximation (DLPNO) and near its basis limit, on B3LYP-D4's structures and vibrations of the lowest forms that a learned potential proposed, at 25 °C. Each species' form was chosen by ωB97M-V, allowing for outer waters, and so needn't be its lowest without them, or in another method. Against 553 binding constants that were measured, or follow from measured constants, ωB97M-V's values with no outer waters were 9.3 powers of ten off on average (185% of their mean size), with a mean error of +9.3. The other methods' average misses were: PBE0-D3(BJ) 10.0, r²SCAN-D4 10.1, LC-ωPBE-D3(BJ) 10.4, CCSD(T) 9.1 (on 188). Between like-charged cases that differ only in the ion or the ligand, the 2741 changes were off by 121% of their measured mean size, and 93% of the 1754 of a power of ten or more had the right sign. Within one oxidation state, the 2708 changes were off by 120% of their measured mean size, and 93% of the 1736 of a power of ten or more had the right sign. The check of ωB97M-V, whose marks were 2 powers of ten, 50% and 85%, was missed."], "members": [{"member": "ammonia, as NH₃", "note": "[Ru(NH₃)₂(H₂O)₄]³⁺ + NH₃ ⇌ [Ru(NH₃)₃(H₂O)₃]³⁺ + H₂O.", "ωB97M-V": 9.8, "PBE0-D3(BJ)": 10.9, "r²SCAN-D4": 10.1, "LC-ωPBE-D3(BJ)": 10.8}, {"member": "ethylenediamine, as C₂H₈N₂", "note": "[Ru(C₂H₈N₂)₂(H₂O)₂]³⁺ + C₂H₈N₂ ⇌ [Ru(C₂H₈N₂)₃]³⁺ + 2 H₂O. Its record lists a doubt.", "ωB97M-V": 20.1, "PBE0-D3(BJ)": 21.8, "r²SCAN-D4": 20.0, "LC-ωPBE-D3(BJ)": 22.6}, {"member": "hydroxylamine, as NH₂OH", "note": "[Ru(NH₂OH)₂(H₂O)₄]³⁺ + NH₂OH ⇌ [Ru(NH₂OH)₃(H₂O)₃]³⁺ + H₂O.", "ωB97M-V": 7.6, "PBE0-D3(BJ)": 9.2, "r²SCAN-D4": 10.4, "LC-ωPBE-D3(BJ)": 8.5}, {"member": "imidazole, as C₃H₄N₂", "note": "[Ru(C₃H₄N₂)₂(H₂O)₄]³⁺ + C₃H₄N₂ ⇌ [Ru(C₃H₄N₂)₃(H₂O)₃]³⁺ + H₂O.", "PBE0-D3(BJ)": 10.9, "r²SCAN-D4": 10.7, "LC-ωPBE-D3(BJ)": 11.4}]}, {"quantity": "the product's shortest bond from the centre to that ligand, in Å", "methods_and_checks": ["B3LYP-D4 in C-PCM water, with no outer waters. Each species' form was chosen by ωB97M-V, allowing for outer waters, and so needn't be its lowest without them, or in another method."], "members": [{"member": "ammonia, as NH₃", "note": "In [Ru(NH₃)₃(H₂O)₃]³⁺.", "B3LYP-D4": 2.071}, {"member": "ethylenediamine, as C₂H₈N₂", "note": "In [Ru(C₂H₈N₂)₃]³⁺.", "B3LYP-D4": 2.119}, {"member": "hydroxylamine, as NH₂OH", "note": "In [Ru(NH₂OH)₃(H₂O)₃]³⁺.", "B3LYP-D4": 1.957}, {"member": "imidazole, as C₃H₄N₂", "note": "In [Ru(C₃H₄N₂)₃(H₂O)₃]³⁺.", "B3LYP-D4": 2.01}]}]}